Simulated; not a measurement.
{"formula": "Sc4C2SbSe", "space_group": "P-6m2", "property": "electron–phonon coupling and superconductivity", "method": {"name": "An attempt at harmonic phonons and their coupling to the electrons by linear response in r²SCAN, without spin–orbit coupling", "program": "dft", "known_error": "In our tests, several metals that have been made had an imaginary phonon in PBEsol, and of the 48 that didn't, three had one in r²SCAN."}, "structure": {"cell": {"a": 3.47, "c": 13.206}, "sites": [["Sc", "2g", 0, 0, 0.3587], ["Sc", "2h", "1/3", "2/3", 0.1768], ["C", "2i", "2/3", "1/3", 0.2654], ["Sb", "1a", 0, 0, 0], ["Se", "1d", "1/3", "2/3", 0.5]], "relaxed_in": "r²SCAN", "starting_structure": "a calculated one from the Open Quantum Materials Database"}, "values": {"electron_phonon_coupling_lambda": null, "superconducting_temperature_K": null}, "ground_state": {"method": "r²SCAN", "program": "dft", "energy_above_hull_meV_per_atom": 3, "magnetic_order": "none"}, "notes_on_the_results": {"notes": ["No value is given. In r²SCAN it has an imaginary harmonic phonon, of 4.1i meV at q = (0.25, 0.25, 0) in the reciprocal axes of the cell that is given. The crystal may distort, or be held by its atoms' own motion, or the functional may be wrong. A mode this small can also come from too few k-points. In that phonon, Sb has 97% of the atoms' mean square displacement. That displacement is 99% in the plane of a and b. Of the mean square motion between Sb and its nearest neighbours (Sc), 17% is along the bonds and the rest across them."]}, "run_times": {"this_property": ["r²SCAN single point, 2 runs (8 atoms): 6 s (98 k-points) and 16 s (784 k-points) on 4 vCPUs (Intel Xeon).", "r²SCAN relaxation (8 atoms, 363 k-points, 3 steps): 18 s on 4 vCPUs (Intel Xeon).", "r²SCAN DFPT electron–phonon coupling with its ground state, Boltzmann resistivity and Eliashberg equations, stopped early after an imaginary phonon (8 atoms, 432 k-points, 16-point q-mesh): 2.3 min on 60 vCPUs (Intel Xeon).", "Together these used 2.4 vCPU-hours."]}}